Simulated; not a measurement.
{"formula": "Pd2HfTe3", "space_group": "P2_1/m", "property": "band gap", "method": {"name": "HSE06, without phonons or spin–orbit coupling", "program": "dft", "known_error": "In our tests HSE06 closed several narrow gaps, of up to 0.3 eV, and an optical one of 0.75 eV. A zero can also be false where the real crystal has a lower symmetry."}, "notes": ["The calculation keeps the crystal's symmetry, so it could miss a gap that needs orbitals or charges to order, or atoms to pair."], "values": {"band_gap_eV": 0.0, "band_gap_with_spin_orbit_eV": null}, "structure": {"cell": {"a": 7.504, "b": 3.962, "c": 10.583, "beta": 103.6}, "sites": [["Pd", "2e", 0.0608, 0.25, 0.4295], ["Pd", "2e", 0.5991, 0.25, 0.0881], ["Hf", "2e", 0.1994, 0.25, 0.705], ["Te", "2e", 0.5779, 0.25, 0.8289], ["Te", "2e", 0.7011, 0.25, 0.4815], ["Te", "2e", 0.9718, 0.25, 0.1653]], "relaxed_in": "r²SCAN+rVV10", "starting_structure": "a calculated one from the Alexandria database"}, "ground_state": {"method": "r²SCAN+rVV10", "program": "dft", "energy_above_hull_meV_per_atom": 63, "band_gap_eV": 0.0, "band_gap_with_spin_orbit_eV": 0.0, "magnetic_order": "none"}, "notes_on_the_results": {"notes": ["HSE06 with spin–orbit coupling wasn't run, since so plain a metal would have no gap with it either."]}, "run_times": {"this_property": ["HSE06 single point with band energies (12 atoms, 48 k-points, bands at 9 k-points): 73 s on 16 vCPUs (Intel Xeon).", "HSE06 single point (12 atoms, 48 k-points): 41 s on 16 vCPUs (Intel Xeon).", "Together these used 30 vCPU-minutes."]}}